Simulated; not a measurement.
{"formula": "Ba3Sc2O7", "space_group": "I4/mmm", "property": "surface energy and work function", "of": {"face": "(1 0 1)", "terminations": ["Ba, with O at 0.39 Å, Ba at 0.75 Å and O at 1.25 Å beneath it as cut", "O, with Ba at 0.36 Å and O at 0.86 Å beneath it as cut"]}, "method": {"name": "r²SCAN on a slab", "program": "dft", "known_error": "In our r²SCAN tests on four faces of Fe and Ni, work functions were 0.25 to 1.0 eV too low, and Fe's mean surface energy matched measurement; other magnets' are untested."}, "notes": ["The slab was started in the crystal's magnetic order, and no other was tried at the face.", "The surface stress is rough: in our test on one face of a metal, it went from 0.8 to 1.9 N/m with the mesh and the thickness.", "The moments are sizes, for each element's outermost atoms, however deep those lie. Each is within a sphere whose radius is about 0.4 of its atom's shortest bond, so a change in that bond at the face changes the value by that alone.", "The cut breaks 26.0 Ba–O (2.82 to 2.96 Å) and 4.3 Sc–O (2.09 Å) bonds per nm², for the two new faces together.", "The slab's two sides differ, so its energy and stress are their means, and any pair of numbers is in the order of the terminations.", "The slab is bare and stoichiometric. A learned potential (PET-OMat) chose its cut and starting positions, from which r²SCAN relaxed it, with its middle held. A reconstruction may have been missed, and no other thickness was tried.", "The remaining notes are on the crystal's structure and ground state.", "r²SCAN can give a metal moments that are too large, or that the real one lacks, and can choose the wrong order."], "caution": "The crystal's structure or ground state is in some doubt; see the notes after the results.", "values": {"mean_surface_energy_J_per_m2": 0.86, "work_function_eV": [3.47, 4.72], "mean_tensile_surface_stress_averaged_over_directions_N_per_m": 0.6, "outer_atoms_move_out_from_slab_middle_A": [{"Ba": -0.33}, {"O": -0.25}], "moment_within_spheres_of_topmost_atoms_μB": [{"O": 0.34}, {"O": 0.61}], "their_moment_within_spheres_in_the_crystal_μB": [{"O": 0.27}, {"O": 0.27}]}, "structure": {"cell": {"a": 4.179, "c": 21.649}, "sites": [["Ba", "2a", 0, 0, 0], ["Ba", "4e", 0, 0, 0.1832], ["Sc", "4e", 0, 0, 0.4031], ["O", "2b", 0, 0, 0.5], ["O", "4e", 0, 0, 0.3058], ["O", "8g", 0, 0.5, 0.096]], "relaxed_in": "r²SCAN", "starting_structure": "a calculated one from the Alexandria database", "slab": {"atoms": 36, "thickness_A": 12.3, "surface_cell": {"a": 4.18, "b": 11.22, "gamma": 100.7}}}, "ground_state": {"method": "r²SCAN", "program": "dft", "energy_above_hull_meV_per_atom": 81, "magnetic_order": "ferromagnetic", "kind_of_order_is_decided_in_this_method": false}, "notes_on_the_results": {"notes": ["Another cut of this face gives 0.82 J/m².", "The remaining notes are on the crystal's structure and ground state.", "The magnetic order is undecided, since the lowest states are too close to rank with confidence.", "The crystal's carriers and moments are those of holes in its anions' p bands. A functional without exact exchange spreads such holes too far, and so can a hybrid on the same symmetric structure. A real crystal would probably trap them, on single anions or in bonds between two, and not be a magnetic metal."]}, "run_times": {"this_property": ["The learned potential PET-OMat, first guess at the structure, which DFT may not use (12 atoms): 9 s on 4 vCPUs (Intel Xeon).", "The learned potential PET-OMat, screening and relaxations of candidate slabs, 4 runs: from 81 s (at most 96 atoms, 1 face) to 5.1 min (at most 96 atoms, 13 faces) on 16 vCPUs (AMD EPYC), summing to 9.4 min.", "r²SCAN relaxation in a fixed cell, 6 runs (spin-polarised, cell with vacuum): from 15 s (12 atoms, 81 k-points, 4 steps) to 9.1 min (36 atoms, 27 k-points, 13 steps) on 16 vCPUs (AMD EPYC), summing to 25 min.", "r²SCAN single point, 11 runs (spin-polarised): from 16 s (12 atoms, 169 k-points, cell with vacuum) to 7.6 min (72 atoms, 35 k-points, cell with vacuum) on 16 vCPUs (AMD EPYC), summing to 33 min.", "Together these used 18 vCPU-hours.", "These runs were for 6 cuts of its faces together."]}}